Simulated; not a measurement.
{"material": "amorphous Hf₀.₆Si₀.₄O₂ on GaAs", "family": "amorphous insulators on silicon, germanium and other cubic channels", "design": {"channel": "GaAs", "host": "Hf", "guest": "Si", "share": 0.4, "nitrogen": 0}, "what": "band alignment of amorphous Hf₀.₆Si₀.₄O₂ and GaAs(001), as the mean of 10 stacks", "method": "A stack is periodic, with two abrupt interfaces on GaAs(001), and has no native oxide, interlayer, hydrogen or fixed charge. Both of the channel's faces end in Ga. The insulator has just enough extra anions to take the electrons of the faces' cut bonds. The insulator was melted and quenched between the faces by the learned potential PET-MAD, with every mass set to 25 u, under restraints that keep the channel whole, its back bonds free of anions, the anions apart and the film unpolarised. Then r²SCAN relaxed it for up to about eight steps at one k-point, with the channel's inner planes held, and lined up the two sides by the potentials at their atoms. The insulator's edges are medians over 6 cells of the glass alone, which PET-MAD quenched and r²SCAN relaxed. They are from PBE0 with 1/ε∞ of exact exchange, in one snapshot of PET-MAD's zero-point and 300 K vibrations. The channel's edges are HSE06's at r²SCAN's lattice, with the valence edge raised as spin–orbit coupling raises r²SCAN's. The code is our DFT code, but for the channel's lattice and spin–orbit shift and the glass's ε∞, which are VASP's. The optical permittivity is from r²SCAN in VASP.", "check_against_measurements": {"summary": "This method failed its check, against internal photoemission from one group on 12 channels and photoemission from seven groups on silicon. Between channels, a change in the insulator's conduction edge over the channel's valence edge was 0.68 eV off (root mean square), where 0.5 was allowed and predicting no change gives 0.70. A change of insulator was 0.69 eV off for electrons, against 0.64, and 0.87 for holes, against 0.92. Without silica, both were about twice as far off as predicting no change. Against internal photoemission, the conduction edges of insulators other than silica lay 0.5 eV too low on silicon, on average, and 0.5 eV too high on germanium. Barriers for holes were 0.7 eV too high on average, and Al₂O₃'s and HfO₂'s on silicon 0.9 to 2.3 eV too high. Nine of the alloy channels weren't compared, SiGe among them. The channel's gap, which the barrier for electrons subtracts, is unchecked, as are the density, the permittivity and the bonds.", "properties": {}}, "caveats": ["The potential feels no long-range field, and it sets where the ions near the interface end up, and so the interface's dipole. Melting eight pairs again in r²SCAN moved their mean barriers by up to 0.7 eV, and the standard errors leave that out.", "A stack has a gap if r²SCAN gives it over 0.3 eV at its one k-point. The others are averaged in, and the mean is unsound if they are the majority.", "By our own rule, a cell is partly crystallised if its cations' strongest Bragg peak is over half a perfect crystal's. Glassy ones have 0.15 to 0.4 of it, and some lie between.", "The hybrid's gaps of these glasses can miss those of real films by about 2 eV either way. Silica's is 9.9 eV against a measured 8.9 (Afanas'ev and Stesmans, 2000)."], "percent_of_stacks_with_a_gap": 100.0, "channel_gap_ev": 1.231, "values": {"electron_barrier_ev": 2.735, "hole_barrier_ev": 3.408, "insulator_gap_ev": 7.374, "density_g_cm3": 5.675, "optical_permittivity": 3.046}, "standard_errors_of_sampling": {"electron_barrier_ev": 0.166, "hole_barrier_ev": 0.144, "insulator_gap_ev": 0.101, "density_g_cm3": 0.125, "optical_permittivity": 0.05}, "standard_deviation_between_stacks_ev": 0.443, "with_the_glass_edges_from": {"r2scan": {"electron_barrier_ev": 1.792, "hole_barrier_ev": 1.887}, "hse06": {"electron_barrier_ev": 2.149, "hole_barrier_ev": 2.666}, "dielectric_dependent_pbe0_at_rest": {"electron_barrier_ev": 2.784, "hole_barrier_ev": 3.582}}, "partly_crystallised_but_counted_with_the_rest": {"stacks": "0 of 10", "cells_of_the_glass": "0 of 6"}, "definitions": "The barrier for holes is the channel's valence edge less the insulator's, and that for electrons is the insulator's conduction edge less the channel's. By our own rule, the glass's valence edge passes over one filled level for every 20 anions, which in oxides usually puts it 0.2 to 0.7 eV under the highest, and with nitrogen can put it further. Its conduction edge passes over up to as many empty levels that are spread over fewer than ten atoms.", "run_times": ["r²SCAN and HSE06 on the channel's crystal in our DFT code (8 atoms): 46 s on 16 vCPUs (Intel Xeon).", "melt, quench and vibrations of the glass with PET-MAD, 6 runs (105 atoms): 1,187 to 1,259 s each on 4 vCPUs (Intel Xeon).", "r²SCAN relaxation of the glass in our DFT code, 6 runs (105 atoms): 178 to 429 s each on 16 vCPUs (AMD EPYC, Intel Xeon).", "levels of the glass in our DFT code, once with HSE06 and twice with dielectric-dependent PBE0, 6 runs (105 atoms): 356 to 573 s each on 16 vCPUs (AMD EPYC, Intel Xeon).", "melt and quench of the insulator on the channel with PET-MAD, 10 runs (235 atoms): 519 to 1,441 s each on 16 vCPUs (AMD EPYC, Intel Xeon).", "r²SCAN relaxation of the stack in our DFT code, 10 runs (235 atoms): 245 to 468 s each on 16 vCPUs (AMD EPYC, Intel Xeon)."]}